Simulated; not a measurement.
{"formula": "SrAl", "space_group": "P6_3/mmc", "property": "one free layer's structure and bands, and the energy to peel it off the crystal", "method": {"name": "r²SCAN+rVV10", "program": "dft", "known_error": "In our tests its exfoliation energies lay within the wide scatter of measurements for three crystals and 35% under the one measurement for a fourth, and of gapless layers only graphene has been compared, whose work function it put 0.3 eV too low."}, "notes": ["The layer's values leave out spin–orbit coupling.", "The layer was relaxed with about 14 Å of vacuum between its images, keeping its symmetry, and wasn't tested for distortions or unstable vibrations. Its cell is converged to about 0.3% by its stress, with any steps made between relaxations in fixed cells.", "The space group and the ground state are the bulk crystal's, as are the sizes of the errors in the later notes, though their warnings about the method hold for the layer too."], "caution": "Some of these results are doubtful; see the notes after them.", "structure": {"free_layer": {"layer_group_in_its_standard_setting": "p6/mmm", "cell": {"a": 4.52, "b": 4.52, "gamma": 120.0}, "columns": ["element", "x", "y", "height_Å"], "atoms": [["Sr", 0.0, 0.0, -2.2], ["Sr", 0.0, 0.0, 2.2], ["Al", 0.3333, 0.6667, 0.0], ["Al", 0.6667, 0.3333, 0.0]], "relaxed_in": "r²SCAN+rVV10"}, "bulk_crystal": {"cell": {"a": 4.493, "c": 16.829}, "sites": [["Sr", "4f", "1/3", "2/3", 0.6146], ["Al", "2b", 0, 0, 0.25], ["Al", "2c", "1/3", "2/3", 0.25]], "relaxed_in": "r²SCAN+rVV10", "starting_structure": "a calculated one from the Alexandria database"}}, "values": {"exfoliation_energy_meV_per_Å2": 44.1, "exfoliation_energy_meV_per_atom": 193, "layer_band_gap_eV": 0.0, "layer_states_at_fermi_level_per_eV_per_atom": 0.73, "layer_work_function_eV": 2.74, "layer_magnetic_order": "none", "layer_thickness_between_outermost_nuclei_Å": 4.4, "layer_strain_when_freed_percent": 0.6, "layer_spacing_in_the_crystal_Å": 8.41, "shortest_contact_between_layers_Å": 4.65}, "ground_state": {"method": "r²SCAN+rVV10", "program": "dft", "energy_above_hull_meV_per_atom": 32, "magnetic_order": "none"}, "notes_on_the_results": {"notes": ["Those differ slightly, which adds to the error of any difference between the runs, and can by itself fail a check.", "The shortest contact between the crystal's layers is Sr–Sr, which may be partly a chemical bond, unlike those in the van der Waals crystals of our tests.", "The remaining notes are on the crystal's structure and ground state.", "Another structure of this formula, one built by analogy with a form of EuAl, in space group Pmmn, lies 21 meV per atom below the crystal."]}, "run_times": {"this_property": ["r²SCAN+rVV10 single point, 2 runs (8 atoms, 676 k-points): 6 to 17 s each on 16 vCPUs (AMD EPYC).", "r²SCAN+rVV10 single point, 2 runs (4 atoms, cell with vacuum): 14 s (169 k-points) and 14 s (144 k-points) on 4 vCPUs (Intel Xeon).", "r²SCAN+rVV10 relaxation in a fixed cell, 3 runs (4 atoms, 169 k-points, cell with vacuum): from 32 s (3 steps) to 45 s (4 steps) on 4 vCPUs, summing to 1.9 min.", "r²SCAN+rVV10 single point with band energies (4 atoms, 144 k-points, bands at 90 k-points, cell with vacuum): 22 s on 4 vCPUs (Intel Xeon).", "Together these used 17 vCPU-minutes."]}}